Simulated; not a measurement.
{"formula": "ScHf5N4", "space_group": "C2/m", "property": "relaxed structure and formation energy", "method": {"name": "r²SCAN", "program": "dft", "known_error": "On compounds other than oxides and halides in our tests, it missed measured formation enthalpies by 0.06 eV per atom and volumes by 1.6% on average. Its competing phases and elements may have used any of our builds. Put on one zero, their energies agreed within 0.13 meV per atom in nine of ten, but about one magnetic run in fifty ended in another state."}, "notes": ["A learned potential took the relaxation's first steps, and DFT finished it. No distortion of lower symmetry was looked for, except any that an order of spins or orbitals brings, so the crystal may be unstable against one.", "The values with spin–orbit coupling rest on a further run, with no atom moved. All the others leave it out.", "The hull is built from a list of measured and predicted phases of these elements, in the same method. Most of those were relaxed by a learned potential and then loosely by DFT, which in a few left the potential's cell as it was.", "In our tests the cohesive energies of 22 transition metals missed by 0.4 eV per atom on average, and a compound carries its elements' errors in proportion.", "The states at the Fermi level are averaged over about 0.1 eV.", "A label such as Hf1 counts that element's sites, in the structure's order.", "The formation energy is relative to hcp Sc (ferromagnetic in r²SCAN, unlike the real metal; the moments lower that metal by about 40 meV per Sc atom), hcp Hf and N₂ molecules.", "Our list of phases has no other structure of this formula, so none was compared."], "values": {"formation_energy_eV_per_atom": -1.586, "energy_above_hull_meV_per_atom": 78, "cohesive_energy_eV_per_atom": 7.09, "band_gap_eV": 0.0, "states_at_fermi_level_per_eV_per_atom": 0.33, "unenhanced_sommerfeld_coefficient_mJ_per_K2_per_mol_of_atoms": 0.78, "density_g_per_cm3": 11.9, "volume_Å3_per_atom": 13.86, "magnetic_order": "none", "formation_energy_with_spin_orbit_eV_per_atom": -1.587, "band_gap_with_spin_orbit_eV": 0.0, "states_at_fermi_level_with_spin_orbit_per_eV_per_atom": 0.33, "dimensions_of_bonding": 3, "is_polar": false, "nearest_neighbours_Å": {"Hf–N": 2.2, "Sc–N": 2.21}, "neighbours": {"Sc": "6 N (2 at 2.21 and 4 at 2.30 Å), 10 Hf (4 at 3.10, 4 at 3.16 and 2 at 3.25 Å) and 2 Sc at 3.23 Å [ScN₆ octahedron]", "Hf1": "4 N at 2.29 Å, 10 Hf (4 at 3.17, 2 at 3.23 and 4 at 3.27 Å) and 2 Sc at 3.25 Å", "Hf2": "3 N (1 at 2.20 and 2 at 2.24 Å), 10 Hf at 3.08 to 3.43 Å and 2 Sc at 3.16 Å", "Hf3": "4 N (1 at 2.20, 2 at 2.23 and 1 at 2.25 Å), 10 Hf at 3.08 to 3.43 Å and 2 Sc at 3.10 Å", "N1": "1 Sc at 2.21 Å and 5 Hf (2 at 2.23, 2 at 2.24 and 1 at 2.25 Å)", "N2": "4 Hf (2 at 2.20 and 2 at 2.29 Å) and 2 Sc at 2.30 Å"}, "lowest_mixture_of_other_formulas": [{"formula": "Hf3N2", "space_group": "R-3m", "share_of_atoms": 0.467, "formation_energy_eV_per_atom": -1.608, "structure_is_from": "the Materials Project"}, {"formula": "Sc5Hf3N8", "space_group": "R-3m", "share_of_atoms": 0.32, "formation_energy_eV_per_atom": -2.153, "structure_is_from": "Alexandria"}, {"formula": "Hf3N", "space_group": "P6_322", "share_of_atoms": 0.213, "formation_energy_eV_per_atom": -1.051, "structure_is_from": "Alexandria"}], "energy_above_that_mixture_meV_per_atom": 78}, "structure": {"cell": {"a": 13.618, "b": 3.229, "c": 6.505, "beta": 104.32}, "sites": [["Sc", "2a", 0, 0, 0], ["Hf", "2c", 0, 0, 0.5], ["Hf", "4i", 0.3294, 0, 0.6784], ["Hf", "4i", 0.3377, 0, 0.1562], ["N", "4i", 0.1674, 0, 0.0823], ["N", "4i", 0.4956, 0, 0.7464]], "relaxed_in": "r²SCAN", "before_relaxation": {"source": "a calculated one from the Alexandria database", "space_group": "C2/m", "cell": {"a": 13.713, "b": 3.24, "c": 6.507, "beta": 104.25}, "sites": [["Sc", "2a", 0, 0, 0], ["Hf", "2c", 0, 0, 0.5], ["Hf", "4i", 0.3306, 0, 0.6795], ["Hf", "4i", 0.3375, 0, 0.1555], ["N", "4i", 0.1678, 0, 0.0835], ["N", "4i", 0.4958, 0, 0.7454]]}}, "notes_on_the_results": {"notes": ["Through its 6 N, Sc shares edges with 2 Sc and 10 Hf, and corners with 6 Hf. Through its 4 N, Hf1 shares edges with 2 Sc and 2 Hf, and corners with 4 Sc and 8 Hf (Hf–N–Hf 90 to 94°). Through its 3 N, Hf2 shares edges with 2 Sc and 1 Hf, and corners with 9 Hf (Hf–N–Hf 91 to 179°). Through its 4 N, Hf3 shares edges with 2 Sc and 3 Hf, and corners with 1 Sc and 9 Hf (Hf–N–Hf 90 to 179°).", "No lower state came from starting with parallel or opposed spins. The first, coarse run had moments, which died in the relaxation."]}, "run_times": {"relaxation_and_ground_state": ["The learned potential PET-MAD, first guess at the structure, which DFT may not use (10 atoms): 19 s on 4 vCPUs (AMD EPYC).", "r²SCAN single point, 12 runs: from 10 s (10 atoms, 80 k-points, spin-polarised) to 2.1 min (20 atoms, 144 k-points, spin-polarised, light settings) on 4 vCPUs, summing to 9.3 min.", "r²SCAN relaxation (10 atoms, 288 k-points, spin-polarised, 7 steps): 5 s on one H100 GPU.", "r²SCAN relaxation (10 atoms, 288 k-points, spin-polarised, 7 steps): 62 s on 4 vCPUs (Intel Xeon 6975P-C).", "r²SCAN relaxation (10 atoms, 648 k-points, 5 steps): 13 s on 16 vCPUs (AMD EPYC).", "r²SCAN single point with band energies (10 atoms, 405 k-points, bands at 424 k-points): 14 s on 16 vCPUs (AMD EPYC).", "r²SCAN single point with density of states (10 atoms, 135 k-points, 1,080-point k-mesh for the density of states): 9 s on 4 vCPUs (AMD EPYC 9R05).", "r²SCAN+SOC single point with density of states (10 atoms, 135 k-points, 1,080-point k-mesh for the density of states): 69 s on 16 vCPUs (AMD EPYC).", "Together these used 69 vCPU-minutes and 5 s of an H100."]}}